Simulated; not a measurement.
{"formula": "K2Sn2S5", "space_group": "C2/c", "property": "Seebeck coefficient against doping and temperature", "of": {"carriers": "holes"}, "method": {"name": "Boltzmann equation at a constant relaxation time, on HSE06's bands with spin–orbit coupling, as our own script fitted them to its levels and r²SCAN's", "program": "The DFT code and BoltzTraP2 26.3.1", "known_error": "In our only tests with gaps over 1 eV in r²SCAN, on three oxides and TiCoSb, whose gaps reach 2.2 eV, it fell short of all 14 measured coefficients, typically by a third. Our checks add no k-points between the lines that a note describes, so a value can occasionally be off by several times what they show, above all where many bands cross near an edge, as in a supercell."}, "notes": ["Each mass is that of one parabolic band with as many holes and the same conductivity or Seebeck coefficient.", "The values without an axis are for grains of all orientations side by side. In so low a symmetry the axes are the conductivity's principal ones, which are found anew at each doping and temperature.", "While one sign of carrier conducts, the coefficient depends on how the relaxation time changes with energy, and not on its length. The second set of values has scattering in proportion to the density of states, which in doped crystals missed measurements by more, nearly always falling short, and sometimes had the wrong sign.", "The highest power factor is sought among the dopings of 10¹⁷ to 10²¹ per cm³ that give the coefficient the carriers' own sign, and leave the Fermi level within 0.5 eV of the gap.", "Doping only moves the Fermi level in the static crystal's bands, which is crude at 10²¹ per cm³. Phonon drag and polarons are left out, and whether the crystal can be so doped or so heated isn't calculated.", "The remaining notes are on the crystal's structure and ground state.", "The gap in r²SCAN+rVV10 is typically 20 to 30% too narrow, by our tests."], "structure": {"cell": {"a": 11.04, "b": 7.705, "c": 11.628, "beta": 108.19}, "sites": [["K", "8f", 0.2219, 0.1653, 0.3177], ["Sn", "8f", 0.0934, 0.3419, 0.9416], ["S", "4e", 0, 0.8236, 0.25], ["S", "8f", 0.02, 0.3677, 0.1191], ["S", "8f", 0.1965, 0.0476, 0.0396]], "relaxed_in": "r²SCAN+rVV10", "starting_structure": "a calculated one from the Materials Project"}, "values": {"net_doping_per_cm3": [1e+18, 1e+19, 1e+20, 1e+21], "seebeck_coefficient_microvolt_per_K": {"300 K": [590, 392, 202, 77], "600 K": [696, 497, 303, 134], "900 K": [753, 554, 358, 172]}, "seebeck_coefficient_with_scattering_by_density_of_states_microvolt_per_K": {"300 K": [539, 341, 148, -7], "600 K": [622, 424, 228, 58], "900 K": [684, 486, 289, 110]}, "seebeck_coefficient_by_axis_microvolt_per_K": {"best conducting": {"300 K": [589, 392, 201, 69], "600 K": [688, 490, 296, 124], "900 K": [742, 544, 347, 160]}, "second": {"300 K": [597, 400, 209, 84], "600 K": [709, 511, 317, 150], "900 K": [776, 578, 381, 198]}, "third": {"300 K": [589, 392, 206, 126], "600 K": [732, 535, 342, 176], "900 K": [790, 592, 395, 206]}}, "conductivity_over_relaxation_time_1e18_per_ohm_m_s": {"300 K": [0.021, 0.21, 2.1, 15], "600 K": [0.015, 0.15, 1.5, 12], "900 K": [0.011, 0.11, 1.1, 9.4]}, "conductivity_over_relaxation_time_by_axis_1e18_per_ohm_m_s": {"best conducting": {"300 K": [0.051, 0.51, 5.0, 34], "600 K": [0.036, 0.36, 3.5, 26], "900 K": [0.025, 0.25, 2.5, 20]}, "second": {"300 K": [0.0076, 0.076, 0.76, 5.8], "600 K": [0.0059, 0.059, 0.58, 4.8], "900 K": [0.0047, 0.047, 0.47, 4.2]}, "third": {"300 K": [0.0054, 0.054, 0.52, 4.4], "600 K": [0.0045, 0.045, 0.45, 4.2], "900 K": [0.004, 0.04, 0.4, 3.8]}}, "fermi_level_below_the_valence_band_top_eV": {"300 K": [-0.11, -0.05, 0.02, 0.13], "600 K": [-0.3, -0.18, -0.05, 0.1], "900 K": [-0.51, -0.33, -0.15, 0.05]}, "conductivity_mass_in_electron_masses": {"300 K": [1.3, 1.3, 1.4, 1.9], "600 K": [1.8, 1.8, 1.9, 2.4], "900 K": [2.5, 2.5, 2.5, 3.0]}, "seebeck_mass_in_electron_masses": {"300 K": [2.1, 2.1, 2.1, 2.7], "600 K": [2.4, 2.4, 2.4, 2.6], "900 K": [2.5, 2.5, 2.5, 2.5]}, "highest_power_factor_over_relaxation_time_1e10_W_per_m_K2_s": {"300 K": 9.4, "600 K": 21, "900 K": 28}, "doping_at_that_power_factor_per_cm3": {"300 K": 3e+20, "600 K": 7e+20, "900 K": 9e+20}, "seebeck_coefficient_at_that_power_factor_microvolt_per_K": {"300 K": 135, "600 K": 161, "900 K": 178}, "gap_of_these_bands_eV": 2.41}, "ground_state": {"method": "r²SCAN+rVV10", "program": "dft", "energy_above_hull_meV_per_atom": 0, "magnetic_order": "none"}, "notes_on_the_results": {"notes": ["The bands are r²SCAN's, corrected by a fit to HSE06's own levels at 46 k-points. Near the edges the fit misses a point that is left out of it by about 17 meV, on average.", "The bands have a gap of 2.41 eV, against a gap of 1.91 eV in r²SCAN with spin–orbit coupling.", "Within 0.3 eV of their top, the valence bands have maxima at the zone-boundary point k = (1, 0, 0) (one valley). Here k is in the reciprocal axes of the conventional cell. Valleys with a barrier of under 15 meV between them count as one. Where two bands cross, the interpolation can make the crossing look like a valley.", "The sums count the calculated bands' states within 1.2 eV of the band edges, with BoltzTraP2's limit on the Fermi function's argument (fd._FD_XMAX) set to 60. For the second set, our script finds the mean squared velocity at each energy in bins of 0.005 meV, on up to eight randomly shifted k-meshes.", "BoltzTraP2 interpolated the bands from 839 k-points that symmetry leaves distinct, and misses further points near the edges by about 1 meV. The crystal's lattice planes lie up to 11.0 Å apart, so each k-point near a band edge was put on a line of 12 across the zone, at right angles to those planes. As a check, the sums were repeated with lines of half as many, and with a Fourier series that is smoother from one line to the next, each time with other random shifts. That changes the given tables of Seebeck coefficients and conductivities by 3% or less, with a coefficient's size taken as at least 86 μV/K and at most 500."]}, "run_times": {"this_property": ["r²SCAN single point (18 atoms, 24 k-points): 9 s on 4 vCPUs (AMD EPYC).", "r²SCAN single point (18 atoms, 96 k-points): 6 s on 16 vCPUs (AMD EPYC).", "r²SCAN single point with band energies, 2 runs (18 atoms, 24 k-points): 8 s (bands at 18 k-points) and 9 s (bands at 51 k-points) on 16 vCPUs.", "r²SCAN+SOC single point with band energies, 9 runs (18 atoms, 24 k-points): from 13 s (bands at 4 k-points) to 2.0 min (bands at 88 k-points) on 16 vCPUs, summing to 7.3 min.", "Gaussian-process model of a hybrid's correction to the bands, 4 runs: 2 to 4 s each on 4 vCPUs (Intel Xeon), summing to 12 s.", "HSE06+SOC single point with band energies, 3 runs (18 atoms, 9 k-points, light settings): from 62 s (bands at 12 k-points) to 2.3 min (bands at 18 k-points) on 32 vCPUs, summing to 4.8 min.", "r²SCAN+SOC single point with band energies, 6 runs (18 atoms, 24 k-points, bands at 96 k-points): 98 s to 4.3 min each on 16 vCPUs (Intel Xeon), summing to 16 min.", "BoltzTraP2, band interpolation and Boltzmann transport, 3 runs (18 atoms, 17 bands): from 23 s to 39 s (both of those: 839 irreducible k-points) on 4 vCPUs (AMD EPYC), summing to 98 s.", "BoltzTraP2, band interpolation and search for valleys (18 atoms, 17 bands, 269 irreducible k-points): 8 s on 4 vCPUs (AMD EPYC).", "Together these used 8.9 vCPU-hours."]}}